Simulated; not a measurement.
{"formula": "LiNb3O8", "space_group": "Cmcm", "property": "point defect", "of": {"defect": "interstitial O"}, "method": {"name": "r²SCAN supercell at one k-point, searched from several starting structures in PBEsol, corrected for its size, and set against HSE06's band edges", "program": "VASP 6.6.1, with our DFT code for the band edges and the permittivity, and pydefect 0.10.1 for the correction"}, "notes": ["Charges from +4 to −2 were calculated, in a supercell of 72 atoms whose images lie 9.6 Å apart. There, at one mean-value k-point, away from Γ, VASP relaxed 25 defect structures with PBEsol, and then, with r²SCAN, the best at each charge that the defect held. A relaxation stops, often at its first step in the second functional, once it is predicted to gain under 4 meV more in the first or 8 meV in the second, and that gain is counted. One that runs out of steps may have up to 50 meV left. The size correction (after Kumagai and Oba) uses a static permittivity of 7 to 22 by axis.", "Each charge's spin was chosen at a k-point that splits degenerate levels, and in PBEsol unless another came close there, so a higher one may be the true one. Only its likeliest places were calculated, so a lower one may have been missed. Only the nearest neighbours are listed, so longer bonds may be left out.", "The remaining notes are on the crystal's structure and ground state.", "In a wide-gap oxide of Ti, V, Nb, Ta, Mo or W, the gap in r²SCAN is typically 0 to 15% below the measured edge of absorption, by our tests."], "caution": "Some of these results are doubtful; see the notes after them.", "values": {"stable_charges": null, "transition_levels": null, "formation_energy_with_fermi_level_at_valence_band_top_eV": null, "formation_energy_with_fermi_level_in_mid_gap_eV": null}, "structure": {"cell": {"a": 3.804, "b": 20.675, "c": 8.832}, "sites": [["Li", "4c", 0, 0.0139, 0.25], ["Nb", "4c", 0, 0.2596, 0.25], ["Nb", "8f", 0, 0.1274, 0.5562], ["O", "4c", 0, 0.788, 0.25], ["O", "4c", 0, 0.9208, 0.25], ["O", "8f", 0, 0.0645, 0.0746], ["O", "8f", 0, 0.2039, 0.0919], ["O", "8f", 0, 0.3469, 0.0909]], "relaxed_in": "r²SCAN", "starting_structure": "a guess, made by putting other elements into another crystal's structure, and relaxing or resizing it with learned potentials"}, "ground_state": {"method": "r²SCAN", "program": "our DFT code", "energy_above_hull_meV_per_atom": 36, "magnetic_order": "none"}, "notes_on_the_results": {"notes": ["The band edges are HSE06's, by our DFT code, 4.1 eV apart. Aligned by the mean electrostatic potential, HSE06's valence-band top lies 0.70 eV below r²SCAN's, and its conduction-band bottom 0.36 eV above r²SCAN's, whose gap is 3.09 eV with the supercell's settings. Unless it is said below, a deep level stays put while those edges move, so its depth changes by that edge's shift.", "The defect's levels aren't settled, since at a charge of −2 a run didn't finish or didn't settle.", "The study goes on without counting those runs of the defect, so none of the numbers below is settled. As the Fermi level rises through the gap, the defect's charge goes from +2 to +1, then 0, then −2. (+2/+1) lies 0.73 eV above the valence-band top and 3.42 eV below the conduction-band bottom. (+1/0) lies 1.53 eV above the valence-band top and 2.62 eV below the conduction-band bottom. (0/−2) lies 2.99 eV above the valence-band top and 1.16 eV below the conduction-band bottom. It takes more than one electron at once (negative U), and there the charge −1 lies 0.71 eV higher.", "At a charge of −2, it has 2 Nb at 1.89 to 2.16 Å. At a charge of 0, it has 1 O at 1.51 Å, and one O atom has moved 0.8 Å away from it. At a charge of +1, with one unpaired electron and 93% of the atoms' spin on two O, it has 1 O at 1.36 Å. At a charge of +2, it has 2 O at 1.46 Å.", "Formation energy, not settled: 1.50 eV with the Fermi level in mid-gap (−0.77 eV at the valence-band top and −0.83 eV at the conduction-band bottom), under the conditions of growth that favour the defect most, with a chemical potential, counted from the element at 0 K, of −1.10 eV for O, in equilibrium with O₂ gas at 1000 K and 1 bar. Under the conditions that favour it least, it costs 2.10 eV more. Where the energy is below zero, the defect would form until it had moved the Fermi level. These energies put the crystal 22 meV per atom above its competing phases of other formulas, which is within the functional's error, so it is taken as level with them, which narrows the chemical potentials' range or fixes them.", "At a charge of +1 the defect can capture an electron from the conduction-band bottom, which frees 2.62 eV. Its luminescence isn't settled, since its levels aren't, so these numbers are only for information. The atoms then move, by 2.0 amu^½ Å in mass-weighted distance, and give 1.49 eV to phonons, so the emission peaks at 1.13 eV. Of that relaxation, 0.37 eV is the correction for the cell's size, mostly for the ions' polarisation beyond it. The motion and its forces are only those within the cell. By the forces that set off that motion, the phonons' mean energy is 76 meV, and so the Huang–Rhys factor is 20. That makes the band 0.79 eV wide at half its height in the cold, and 0.83 eV at 300 K. The two states' parabolas cross 0.21 eV up, which is the classical barrier to capture without light. Any error in HSE06's gap passes into these energies.", "At a charge of −2 at least one starting structure didn't settle, or rearranged the whole cell, and is left out.", "The remaining notes are on the crystal's structure and ground state.", "The crystal lies 36 meV per atom above another structure of this formula, a measured one (COD 9015591) in space group P2_1/c."], "on_the_method": {"known_error": "This sort of defect wasn't checked systematically, but donors' levels deeper than 0.1 eV were 0.4 eV from measured ones on average, and anion vacancies' 0.6 eV; formation energies were 0.5 eV off for Schottky and Frenkel pairs, nearly all in halides, and a like calculation of neutral oxygen vacancies was 0.8 eV off."}}, "run_times": {"this_property": ["Our DFT code, r²SCAN single point (24 atoms, 36 k-points): 11 s on 4 vCPUs (AMD EPYC).", "Our DFT code, HSE06 single point with band energies (24 atoms, 36 k-points, bands at 1 k-point): 84 s on 16 vCPUs (AMD EPYC).", "Our DFT code, r²SCAN single point with band energies (24 atoms, 80 k-points, bands at 4 k-points): 22 s on 4 vCPUs (AMD EPYC).", "Our DFT code, r²SCAN DFPT Γ-point phonons, permittivity and Born charges with their ground state (24 atoms, 36 k-points, further k-points of its own for the field's response): 49 s on 16 vCPUs (AMD EPYC).", "pydefect, finite-size charge corrections, 24 runs: 2 to 3 s each on 4 vCPUs (Intel Xeon), summing to 50 s.", "Its runs, timed or not, include those on the perfect crystal, and any on an element, but not those behind its hull of competing phases."]}}